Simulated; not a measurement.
{"formula": "MnV5(PO4)6", "space_group": "P1", "property": "band gap and magnetic moments under pressure", "method": {"name": "r²SCAN+U (U = 1.7 eV on Mn and 1 eV on V), from cells of slightly less and more volume with the shape and atoms relaxed, at 0 K", "program": "dft", "known_error": "In our tests of r²SCAN on nine mostly stiff crystals without moments, the gap's dE/d ln V was on average 1.0 eV from the measured one and its dE/dP 7 meV per GPa, though a soft crystal's error per GPa can be many times that, and those tests say nothing of a magnet's slopes."}, "notes": ["The remaining notes are on the crystal's structure and ground state.", "In our tests on oxides, the gap in r²SCAN with a U missed measured ones by 0.5 eV on average, and was about as often too wide as too narrow.", "r²SCAN+U can choose the wrong magnetic order, or give one to a crystal that really has none.", "With a U, an order of the d orbitals can distort a crystal far more than it really does."], "caution": "The crystal's structure or ground state is in some doubt; see the notes after the results.", "values": {"gap_slope_with_pressure_meV_per_GPa": null, "gap_slope_with_log_volume_eV": null, "least_direct_gap_slope_with_log_volume_eV": null, "log_moment_slope_with_log_volume": null, "hydrostatic_bulk_modulus_GPa": null}, "structure": {"cell": {"a": 8.341, "b": 8.349, "c": 8.448, "alpha": 61.4, "beta": 61.53, "gamma": 61.85}, "sites": [["Mn", "1a", 0, 0, 0], ["V", "1a", 0.208, 0.207, 0.2075], ["V", "1a", 0.3523, 0.3547, 0.3525], ["V", "1a", 0.4996, 0.4989, 0.4961], ["V", "1a", 0.7095, 0.7117, 0.7105], ["V", "1a", 0.8539, 0.8537, 0.8515], ["P", "1a", 0.103, 0.4026, 0.8012], ["P", "1a", 0.3086, 0.8978, 0.5976], ["P", "1a", 0.4033, 0.803, 0.1017], ["P", "1a", 0.5991, 0.3077, 0.8949], ["P", "1a", 0.8006, 0.1027, 0.4004], ["P", "1a", 0.8996, 0.6, 0.3063], ["O", "1a", 0.0347, 0.2568, 0.8194], ["O", "1a", 0.1015, 0.441, 0.287], ["O", "1a", 0.109, 0.8971, 0.7487], ["O", "1a", 0.1692, 0.3503, 0.9639], ["O", "1a", 0.2581, 0.823, 0.0333], ["O", "1a", 0.2638, 0.4307, 0.6013], ["O", "1a", 0.2891, 0.1008, 0.4416], ["O", "1a", 0.3496, 0.9657, 0.1708], ["O", "1a", 0.3678, 0.7433, 0.5137], ["O", "1a", 0.4283, 0.6021, 0.2623], ["O", "1a", 0.4419, 0.2872, 0.0953], ["O", "1a", 0.4614, 0.8603, 0.6697], ["O", "1a", 0.5174, 0.3661, 0.7398], ["O", "1a", 0.6001, 0.2626, 0.4282], ["O", "1a", 0.6064, 0.7957, 0.9477], ["O", "1a", 0.6692, 0.4628, 0.86], ["O", "1a", 0.7428, 0.5152, 0.3633], ["O", "1a", 0.7505, 0.108, 0.8978], ["O", "1a", 0.7926, 0.9458, 0.6007], ["O", "1a", 0.8214, 0.0371, 0.2542], ["O", "1a", 0.8614, 0.6664, 0.461], ["O", "1a", 0.9013, 0.7508, 0.1087], ["O", "1a", 0.9475, 0.6058, 0.7909], ["O", "1a", 0.9646, 0.1717, 0.35]], "relaxed_in": "r²SCAN+U (U = 1.7 eV on Mn and 1 eV on V)", "starting_structure": "a calculated one from the Alexandria database"}, "ground_state": {"method": "r²SCAN+U", "program": "dft", "energy_above_hull_meV_per_atom": 65, "band_gap_eV": 0.18, "magnetic_order": "ferrimagnetic", "kind_of_order_is_decided_in_this_method": false}, "notes_on_the_results": {"notes": ["Under pressure the cell's shape doesn't follow smoothly, so the numbers that follow may be far off, and don't count as results. With 1% less and more volume (steps of 0.01 in ln V), and the shape and atoms relaxed, in the same magnetic order, the pressure changes by +2.65 and −5.09 GPa, which is a bulk modulus of 387 GPa. Each 1% of volume changes a by 1.12%, b by −0.86% and c by 1.27%, and the angles too. The r²SCAN+U gap changes by −13 meV when squeezed and by −57 meV when stretched. Those make no single slope. The squeezed side alone gives a dE/d ln V of 1.29 eV and the stretched side −5.75, and neither counts as a result. The least direct gap changes by −15 meV when squeezed and by −65 meV when stretched. Those make no single slope. The squeezed side alone gives a dE/d ln V of 1.52 eV and the stretched side −6.53, and neither counts as a result. The integral of the spin density's size, which is 0.41 μB per atom, changes by −0.27% when squeezed and by +0.26% when stretched, so d ln m/d ln V is 0.27. The net moment doesn't change.", "The remaining notes are on the crystal's structure and ground state.", "The crystal's relaxation began in space group R3 with 36 atoms in the primitive cell, and didn't keep that symmetry.", "The magnetic order is undecided, since the lowest states are too close to rank with confidence."]}, "run_times": {"this_property": ["r²SCAN+U relaxation in a fixed cell, 11 runs (36 atoms, 5×5×5 k-mesh, spin-polarised): from 9.0 min (7 steps) to 30 min (11 steps) on 16 vCPUs, summing to 3.0 h.", "r²SCAN+U single point with band energies, 3 runs (36 atoms, 5×5×5 k-mesh, spin-polarised): from 4.1 min (bands at 231 k-points) to 4.4 min (bands at 232 k-points) on 16 vCPUs (AMD EPYC), summing to 13 min.", "Together these used 51 vCPU-hours."]}}